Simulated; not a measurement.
{"formula": "CuSnO(AsO4)", "space_group": "C2/c", "property": "Mössbauer parameters", "of": {"nucleus": "119Sn"}, "method": {"name": "r²SCAN", "program": "dft", "known_error": "In our tests its isomer shifts missed 27 measured ones by 0.12 mm/s on average, and its splittings were typically a quarter off, and too large for tin(II)."}, "notes": ["The parameters are for atoms at rest. Velocities are for the γ ray of 23.87 keV. The splitting has the sign of eQVzz, for the excited level's tabulated quadrupole moment Q of −132 mb (Stone, IAEA, INDC(NDS)-0833, 2021).", "The isomer shift is against CaSnO₃ or SnO₂, from the density at the nucleus by a straight line that is fitted to the measured shifts of 27 sites. How well it ranks similar crystals hasn't been tested.", "Spin–orbit coupling is left out, which can move the gradients at and beside Sn. In our tests it moved some heavy elements' by next to nothing, and Bi's in Bi₂Se₃ by over half.", "The remaining notes are on the crystal's structure and ground state.", "r²SCAN binds monovalent Cu in oxides too weakly against divalent Cu and the metal, by about 0.1 eV for each Cu atom in our test against measurement. So it makes Cu₂O unstable against CuO and Cu, though the real one is stable.", "r²SCAN puts Cu's and Ag's filled d levels too high, so such a compound's gap is typically 0.8 to 1.5 eV too narrow, and can close."], "values": {"sites": {"Sn": {"isomer_shift_mm_per_s": 0.09, "quadrupole_splitting_mm_per_s": 1.22, "Vzz_1e21_V_per_m2": -14.3, "asymmetry": 0.42, "Vzz_axis": "towards a neighbouring O"}}}, "structure": {"cell": {"a": 7.63, "b": 8.387, "c": 7.572, "beta": 119.25}, "sites": [["Cu", "4e", 0, 0.3036, 0.25], ["Sn", "4a", 0, 0, 0], ["As", "4e", 0, 0.6468, 0.25], ["O", "4e", 0, 0.0764, 0.25], ["O", "8f", 0.0074, 0.2438, 0.5658], ["O", "8f", 0.1866, 0.4927, 0.85]], "relaxed_in": "r²SCAN", "starting_structure": "a calculated one from the Alexandria database"}, "ground_state": {"method": "r²SCAN", "program": "dft", "energy_above_hull_meV_per_atom": 92, "magnetic_order": "none"}, "notes_on_the_results": {"notes": ["By Löwdin's projections, Sn's valence shell holds 0.82 s and 1.42 p electrons, of which the p orbital along the axis of Vzz holds 0.48 electrons, and the two across it 0.47 each on average. These counts move charge from anions to cations, so they compare only between sites with like neighbours, and to about 0.03 electron. In our tests an imbalance of under 0.2 electron followed the gradient poorly. In a few test crystals an s electron was worth about +3.6 mm/s of shift, and a p electron −0.4.", "The remaining notes are on the crystal's structure and ground state.", "Spin–orbit coupling takes the ground state's density of states at the Fermi level from 0.11 to 0.03 per eV per atom."]}, "run_times": {"this_property": ["r²SCAN single point with electric field gradients, 2 runs (16 atoms): 17 s (480 k-points) and 27 s (1,089 k-points) on 16 vCPUs (AMD EPYC).", "r²SCAN single point (16 atoms, 480 k-points): 21 s on 16 vCPUs (AMD EPYC).", "Together these used 17 vCPU-minutes."]}}